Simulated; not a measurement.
{"formula": "TlCeIn2Br6", "space_group": "R3", "property": "relaxed structure and formation energy", "method": {"name": "r²SCAN+U (U = 1 eV on Ce)", "program": "dft", "known_error": "On oxides and halides of Ce and uranium in our tests, it missed measured formation enthalpies by 0.04 eV per atom on average."}, "notes": ["A learned potential took the relaxation's first steps, and DFT finished it. No distortion of lower symmetry was looked for, except any that an order of spins or orbitals brings, so the crystal may be unstable against one.", "The values with spin–orbit coupling rest on a further run, with no atom moved and the spins started along c. All the others leave it out.", "The hull is built from a list of measured and predicted phases of these elements, in the same method. Most of those were relaxed by a learned potential and then loosely by DFT, which in a few left the potential's cell as it was.", "The energies of the metals with a U, and of O₂, F₂ and Cl₂, each have a shift that is fitted to measured formation enthalpies.", "A label such as In1 counts that element's sites, in the structure's order.", "Our list of phases has no other structure of this formula, so none was compared.", "The electrons with a U may settle in several states, and this is the lowest that a search found in this cell. The moment on Ce is the spin alone, without the orbital moment, which opposes the spin and is usually larger.", "The formation energy isn't corrected for spin–orbit coupling.", "In our tests on UO₂, CeO₂ and CeF₃, the gap in r²SCAN+U was about 1 to 3 eV too narrow (against the measured gaps in Chen and Kaltsoyannis, J. Phys. Chem. C 126, 11426, 2022; Lukens et al., Chemical Science, 2023; and Itoh et al., Journal of Luminescence, 2009).", "r²SCAN+U can choose the wrong magnetic order, or give one to a crystal that really has none."], "caution": "Some of these results are doubtful; see the notes after them.", "values": {"formation_energy_eV_per_atom": -1.372, "energy_above_hull_meV_per_atom": 50, "band_gap_eV": 2.12, "gap_is_direct": true, "least_direct_gap_eV": 2.12, "density_g_per_cm3": 4.38, "volume_Å3_per_atom": 39.97, "magnetic_order": "ferromagnetic", "kind_of_order_is_decided_in_this_method": false, "net_moment_μB_per_formula_unit": 1.0, "band_gap_with_spin_orbit_eV": 2.04, "dimensions_of_bonding": 3, "is_polar": true, "nearest_neighbours_Å": {"Ce–Br": 2.91, "In–Br": 3.23, "Tl–Br": 3.27}, "neighbours": {"Tl": "6 Br (3 at 3.27 and 3 at 3.35 Å) [TlBr₆ octahedron, angles 82 to 107°]", "Ce": "6 Br (3 at 2.91 and 3 at 2.95 Å) [CeBr₆ octahedron, angles 82 to 97°]", "In1": "6 Br (3 at 3.23 and 3 at 3.44 Å)", "In2": "6 Br at 3.32 Å", "Br1": "1 Ce at 2.91 Å, 2 In at 3.32 and 3.44 Å and 1 Tl at 3.35 Å", "Br2": "1 Ce at 2.95 Å, 2 In at 3.23 and 3.32 Å and 1 Tl at 3.27 Å"}, "lowest_mixture_of_other_formulas": [{"formula": "CeIn2Br5", "space_group": "Pnma", "share_of_atoms": 0.4, "formation_energy_eV_per_atom": -1.519, "structure_is_from": "Alexandria"}, {"formula": "Tl2CeBr5", "space_group": "Pnma", "share_of_atoms": 0.4, "formation_energy_eV_per_atom": -1.652, "structure_is_from": "Alexandria"}, {"formula": "InBr", "space_group": "Cmcm", "share_of_atoms": 0.2, "formation_energy_eV_per_atom": -0.765, "structure_is_from": "the Materials Project"}], "energy_above_that_mixture_meV_per_atom": 50}, "structure": {"cell": {"a": 8.285, "c": 20.172}, "sites": [["Tl", "3a", 0, 0, 0], ["Ce", "3a", 0, 0, 0.4875], ["In", "3a", 0, 0, 0.2775], ["In", "3a", 0, 0, 0.7889], ["Br", "9b", 0.0039, 0.3978, 0.2268], ["Br", "9b", 0.0638, 0.6688, 0.0593]], "relaxed_in": "r²SCAN+U (U = 1 eV on Ce)", "before_relaxation": {"source": "a calculated one from the Alexandria database", "space_group": "R3", "cell": {"a": 8.221, "c": 21.253}, "sites": [["Tl", "3a", 0, 0, 0], ["Ce", "3a", 0, 0, 0.4916], ["In", "3a", 0, 0, 0.2899], ["In", "3a", 0, 0, 0.7972], ["Br", "9b", 0.0087, 0.3883, 0.2289], ["Br", "9b", 0.061, 0.6748, 0.0695]]}}, "notes_on_the_results": {"notes": ["Through its 6 Br, Tl shares a face with 1 In, edges with 3 In, and corners with 6 Ce and 3 In. Through its 6 Br, Ce shares a face with 1 In, edges with 3 In, and corners with 6 Tl and 3 In. Through its 6 Br, In1 shares a face with 1 Ce, edges with 3 Tl, and corners with 3 Ce and 6 In (In–Br–In 116 to 132°). Through its 6 Br, In2 shares a face with 1 Tl, edges with 3 Ce, and corners with 3 Tl and 6 In (In–Br–In 116 to 132°).", "The formation energy is relative to hcp Tl, Ce's fitted energy, tetragonal In and solid Br₂.", "The magnetic order is undecided, since the lowest states are too close to rank with confidence. The spins lie 8.3 Å or more apart and hardly couple, so they would be paramagnetic at all but the lowest temperatures.", "Occupations of the f shells' natural orbitals, out of 1 for each spin, with U = 1 eV on Ce: Ce, majority 1.00, 0.03 × 3, 0.01 × 3 and minority 0.02 × 3, 0.01 × 3, 0.00.", "The band gap is direct, at the zone-boundary point k = (0, 0.5, 1). Both edges of the gap belong to the majority spin. The valence bands are as high at Γ, to within 0.01 eV. Here k is in the reciprocal axes of the conventional cell."]}, "run_times": {"relaxation_and_ground_state": ["The learned potential PET-MAD, first guess at the structure, which DFT may not use (10 atoms): 13 s on 4 vCPUs (Intel Xeon).", "r²SCAN+U single point, 13 runs: from 18 s (10 atoms, 16 k-points, light settings) to 12 min (10 atoms, 3×3×3 k-mesh, spin-polarised) on 4 vCPUs (Intel Xeon), summing to 47 min.", "r²SCAN+U single point (20 atoms, 16 k-points, spin-polarised, light settings): 28 s on 16 vCPUs (Intel Xeon).", "r²SCAN+U search for the lowest filling of the orbitals, 2 runs (10 atoms, 9 k-points, spin-polarised, light settings): 23 s to 2.5 min each on 4 vCPUs (Intel Xeon).", "r²SCAN+U relaxation, 4 runs (spin-polarised): from 42 s (10 atoms, 128 k-points, 2 steps) to 2.4 min (10 atoms, 3×3×3 k-mesh, 9 steps) on 16 vCPUs, summing to 6.7 min.", "r²SCAN+U single point with band energies, 2 runs (10 atoms, 128 k-points, spin-polarised): 48 s (bands at 30 k-points) and 54 s (bands at 45 k-points) on 16 vCPUs (Intel Xeon).", "r²SCAN+U single point with band energies (10 atoms, 16 k-points, bands at 16 k-points, spin-polarised): 74 s on 4 vCPUs (Intel Xeon).", "r²SCAN+U+SOC single point with band energies (10 atoms, 16 k-points, bands at 16 k-points): 86 s on 16 vCPUs (Intel Xeon).", "Together these used 6.2 vCPU-hours."]}}